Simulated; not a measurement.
{"property": "adsorption energy", "adsorbate": "EtSH", "adsorbate_name": "ethanethiol", "adsorbate_formula": "C2H6S", "surface": "bare Mo(110)", "series": ["Adsorption of H2S and the thiols, RSH, on bare Mo(110), changing the group R", "Adsorption of ethyl compounds, EtX, on bare Mo(110), changing the head group X", "Adsorption of EtSH on the close-packed faces of bare metals, changing the metal", "Adsorption of EtSH on the metals, nitrides and oxides that meet in selective deposition, changing the surface"], "definition": "The energy of the slab with one adsorbate, less those of the relaxed clean slab and the free adsorbate, so that a negative one means binding. It has no zero-point, thermal or spin–orbit term.", "method": "Plane-wave PAW DFT, with a dipole correction and Gaussian smearing of 0.2 eV, extrapolated to none. r²SCAN+rVV10 relaxed the slabs at a cutoff of 570 eV with a Γ-centred 3×3 mesh. rev-vdW-DF2 and vdW-DF2 each relaxed the lowest structure and its references again, with no search of its own (so a looser form may be lower in it) and with the slab scaled to its own lattice, at 510 eV (570 for vdW-DF2). The free adsorbate is in a box, at Γ with 0.01 eV of smearing, relaxed from a conformer that the learned potential OrbMol chose. The DFT code's cutoffs are the middle of a smooth edge, and its single points have its search for lower electronic states. The slab's runs have no spin.", "slab": "The slab was cut from the bulk crystal, with 4 atomic layers. The lowest 2 are held at the bulk's places. Its cell has 64 Mo, and one adsorbate on one side, which is 0.89 per nm².", "search": "The learned potential PET-MAD with D3 and another learned potential proposed poses from 240 starts and 48 further moves. DFT took a few steps in 13 trials, and went on to relax 7. The search was for the whole molecule, and didn't look for its reactions, whose products may lie much lower. Starts were put in contact, so a barrier may lie between the gas and a structure here.", "known_errors": "Against 16 measured energies of NH₃ and small organic molecules on Cu, Ag, Au and Pt, r²SCAN+rVV10 failed our check. It missed them by 0.22 eV on average (31% of their mean), always binding too strongly, and changes between like cases by 0.22 eV (42%). The other methods' errors in the energies were 11% in rev-vdW-DF2, 34% in vdW-DF2 and 55% in RPBE (4 cases). Against the RPA on its own structures, on Cu, Ru, Mo and TiN, r²SCAN+rVV10 bound molecules more strongly by 0.42 eV on average (44%, in 38 cases), and atoms and radicals by 0.45 eV (12%, in 17). rev-vdW-DF2 did so by 21% and 13%. In 70 random cases, two searches that were at least as thorough as this one differed by over 0.05 eV in five (by up to 1.2 eV, or about 50%), and in a sixth only one of them found a minimum with the molecule whole. So a lower structure is missed in a few per cent or more. In 25 cases, 1.3 to 2 times the area moved the energy by 0.02 eV on average (1%), and 0.19 at most. On ten metallic faces two more held layers moved CO's and O's energies by 0.06 eV on average (2%), and by 0.13 at most.", "adsorption_energy_eV": {"r²SCAN+rVV10": -1.92, "rev-vdW-DF2": -1.74, "vdW-DF2": -1.07}, "agreement": "The 3 functionals agree on the sign. They span 0.85 eV, or 44% of r²SCAN+rVV10's value.", "lower_product_from_another_start": {"about": "So in r²SCAN+rVV10 the whole adsorbate is at best metastable. The barrier to this wasn't calculated and may be high, and other products may lie lower.", "binding": "It is split into C2H5S (bonded to the surface's Mo) and H (bonded to the surface's Mo). Within the adsorbate 1 S–H bond opened.", "energy_from_the_same_zero_eV": {"r²SCAN+rVV10": -3.67, "rev-vdW-DF2": -3.35, "vdW-DF2": -2.53}}, "log10_of_the_desorption_rate_per_s": {"about": "Only an estimate, which takes the binding energy for the barrier. Its prefactor of 1e16 per second is assumed, and could be off by two or three powers of ten. Each 0.1 eV of error in the energy is about another, and r²SCAN+rVV10 mostly binds too strongly, so the true rate is probably higher, and may lie outside the range. A reaction may come first.", "150 °C": {"r²SCAN+rVV10": -7, "range_over_the_functionals": [-7, 3]}, "300 °C": {"r²SCAN+rVV10": -1, "range_over_the_functionals": [-1, 7]}}, "in_r²SCAN+rVV10": {"geometry": {"about": "A bond here is a distance within 0.4 Å of the sum of two covalent radii, or 0.3 Å with H.", "binding": "Its S is bonded to 2 Mo of the surface.", "bonds_to_the_surface": {"adsorbate S (which had bonds to 1 C and 1 H) to surface Mo": {"ang": [2.43, 2.43], "bond_index_ICOBI": [0.44, 0.44]}}, "height_of_its_lowest_S_over_the_outermost_Mo_ang": 2.04, "its_most_changed_bonds_free_and_adsorbed_ang": {"S–H": [[1.343, 1.363]], "S–C": [[1.822, 1.841]]}, "angles_free_and_adsorbed_deg": {"at its bonded S": [[96.6], [95.4]]}, "largest_move_in_the_slab_but_for_H_ang": {"Mo": 0.09}, "shortest_distance_to_its_periodic_images_ang": 7.61}, "parts_of_the_energy_eV": {"straining_the_slab": 0.1, "straining_the_adsorbate": 0.03, "joining_the_two_in_those_shapes": -2.05}, "rVV10's_term_within_the_whole_eV": -0.38, "bader_charges_e": {"net_on_the_adsorbate's_atoms": -0.21, "at_its_closest_bonds_before_and_after": {"adsorbate S (which had bonds to 1 C and 1 H)": [0.0, -0.26], "surface Mo": [-0.07, 0.13]}}, "dipole_of_the_free_adsorbate_debye": 1.72, "work_function_clean_and_covered_eV": [4.74, 3.83], "d_band_centre_of_the_clean_site_from_the_fermi_level_eV": {"Mo": -0.22}, "other_relaxed_structures": [{"binding": "Its S is bonded to 2 Mo of the surface.", "closest_bonds": ["adsorbate S (which had bonds to 1 C and 1 H) to surface Mo, 2.43 Å", "adsorbate S (which had bonds to 1 C and 1 H) to surface Mo, 2.43 Å"], "energy_from_the_same_zero_eV": -1.87}], "structure": {"about": "In Å, from the slab's nearest atom, with z along the outward normal.", "cell_ang": [[10.891, 0.0, 0.0], [-3.63, 10.268, 0.0], [0.0, 0.0, 28.0]], "adsorbate": ["C -1.31 -0.47 3.94", "C -0.80 -1.71 3.26", "S 0.47 -1.32 1.98", "H -2.07 -0.74 4.69", "H -0.51 0.08 4.45", "H -1.77 0.20 3.21", "H -0.32 -2.42 3.95", "H -1.58 -2.24 2.71", "H 1.44 -0.97 2.87"], "nearest_atoms_of_the_slab": ["Mo 0.00 0.00 0.00", "Mo 1.01 -2.62 0.01", "Mo -1.79 -2.60 -0.10", "Mo 2.80 -0.02 -0.10", "Mo -2.70 -0.02 -0.07", "Mo -4.49 -2.59 -0.06", "Mo 3.71 -2.60 -0.06", "Mo -0.85 -5.17 -0.07", "Mo -0.85 2.54 -0.06", "Mo -0.84 -1.31 -2.19"]}}, "as_the_other_functionals_relaxed_it": {"rev-vdW-DF2": {"lattice_longer_by_percent": 0.1, "bond_from_its_S_to_Mo_ang": 2.44}, "vdW-DF2": {"lattice_longer_by_percent": 2.7, "bond_from_its_S_to_Mo_ang": 2.54}}, "orbital_levels_from_the_vacuum_eV": {"about": "An empty level within 1.2 eV of the vacuum is left out.", "r²SCAN+rVV10": {"free_adsorbate": {"highest_filled": -5.78}}}, "runs_below": "They are those on the slab with its adsorbate, and any that ran out of memory. The references' had like inputs, and are left out with their warnings. The first steps were stopped after six on purpose, which the DFT code can call a failure.", "run_times": ["relaxations with a learned potential, and not DFT (73 atoms): 43 s on one shared H100.", "search for poses with the learned potential PET-MAD-S 1.6.0 and D3 (73 atoms): 579 s on 16 vCPUs (AMD EPYC).", "r²SCAN+rVV10 first steps from several poses in the DFT code, 4 runs (73 atoms): 701 to 1,413 s each on 8 vCPUs (AMD EPYC).", "r²SCAN+rVV10 relaxation, 7 runs (73 atoms): 134 to 1,456 s each on 8 vCPUs (AMD EPYC, Intel Xeon).", "run in the DFT code that needed more memory, 2 runs: 310 to 384 s each on 8 vCPUs (AMD EPYC).", "r²SCAN+rVV10 single point (73 atoms): 298 s on 16 vCPUs (AMD EPYC).", "r²SCAN+rVV10 single point, 3 runs (73 atoms): 286 to 409 s each on 8 vCPUs (AMD EPYC).", "rev-vdW-DF2 relaxation, 2 runs (73 atoms): 228 to 616 s each on 8 vCPUs (AMD EPYC).", "rev-vdW-DF2 single point, 2 runs (73 atoms): 93 to 104 s each on 8 vCPUs (AMD EPYC).", "vdW-DF2 relaxation, 2 runs (73 atoms): 573 to 842 s each on 8 vCPUs (AMD EPYC).", "vdW-DF2 single point, 2 runs (73 atoms): 54 to 58 s each on 16 vCPUs (AMD EPYC)."]}